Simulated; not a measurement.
{"formula": "Ti4Mo3Ir", "space_group": "Pmmm", "property": "optical response and colour of a metal", "method": {"name": "r²SCAN", "program": "dft", "known_error": "In our tests on 21 metals, its reflectance near 633 nm missed the measured one by 4 percentage points in the median, but by 19 to 28 in copper, TiN and AuAl₂, and in an earlier test by 38 in VN."}, "notes": ["The spectrum is that of independent particles, without local fields or spin–orbit coupling. The free electrons' damping isn't calculated, but taken as 0.1 eV. The transitions between bands are smeared by 0.1 eV, and their lifetimes, which would smooth peaks and dips, are left out.", "A reflectance is a flat surface's at normal incidence, and the colour is that of its mirror reflection in daylight. They and ε are means over polarisations. The film is free-standing and has that mean ε, and the sunlight is AM1.5G. The sphere is far smaller than the wavelength, and a value for a range is a mean over photon energy.", "The lowest plasmon is taken as the first energy at which ε₁ rises through zero with an ε₂ under 2, or under 5 if that zero is sharp. The strongest peak of energy loss can lie far higher. Over 8 eV ε₁ often grazes zero, so the plasmon can be many eV wide, and another zero could have counted. Its energy hasn't been tested against measurement."], "structure": {"cell": {"a": 3.09, "b": 4.474, "c": 8.907}, "sites": [["Ti", "1a", 0, 0, 0], ["Ti", "1c", 0, 0, 0.5], ["Ti", "2r", 0, 0.5, 0.2536], ["Mo", "1f", 0.5, 0.5, 0], ["Mo", "2s", 0.5, 0, 0.2509], ["Ir", "1h", 0.5, 0.5, 0.5]], "relaxed_in": "r²SCAN", "starting_structure": "a calculated one from the Alexandria database"}, "values": {"unscreened_plasma_energy_of_free_electrons_eV": 6.11, "least_unscreened_plasma_energy_over_polarisations_eV": 5.08, "polarisation_of_plasmon_and_onset": "along a", "lowest_plasmon_eV": 11.24, "interband_onset_eV": null, "reflectance_percent": {"450 nm": 53, "550 nm": 56, "633 nm": 58, "650 nm": 58}, "permittivity_at_633_nm": {"ε1": -2.0, "ε2": 23}, "interband_ε2": {"0.5 eV": 78, "0.75 eV": 48, "1 eV": 37, "1.25 eV": 25, "1.5 eV": 23, "2 eV": 22, "3 eV": 19, "5 eV": 13}, "plasmonic_quality_−ε1/ε2_at_633_nm": 0.09, "colour_CIELAB": {"L*": 80, "a*": 0, "b*": 3, "C*": 3}, "sunlight_absorbed_by_an_opaque_piece_percent": 35, "daylight_through_a_10_nm_film_percent": 19, "width_of_hyperbolic_range_eV": 0.0, "absorption_of_a_small_sphere_in_water_um2_per_um3": {"400 to 700 nm": 12, "700 to 1350 nm": 4.6}, "mean_interband_ε2_from_800_to_2500_nm": 38}, "ground_state": {"method": "r²SCAN", "program": "dft", "energy_above_hull_meV_per_atom": 72, "magnetic_order": "none"}, "notes_on_the_results": {"notes": ["The free electrons' plasma energy is 6.11 eV (7.3 along a, 5.8 along b and 5.1 along c). The plasmon is given for light polarised along a, where the crystal conducts best. That polarisation's ε₁ first rises through zero at 3.26 eV, but with an ε₂ of 18 that is too damped to count as a plasmon. The lowest zero that is sharp, or has little loss, is the plasmon at 11.24 eV.", "Up to 8 eV, the mean ε₂ of the transitions between bands has a local peak of 25 at 3.8 eV. For light polarised along a, the ε₂ of the transitions between bands is already over 1 at 0.3 eV, the lowest energy that is looked at, so no onset is given. A clear window, in which it stays under 1 just above the plasmon, is looked for only where the plasmon lies under 5 eV.", "At 633 nm, by axis, ε is −5.4 + 24i along a, 1.4 + 22i along b and −2.1 + 23i along c. Depending on the polarisation, it reflects 61% along a, 54% along b and 57% along c, a contrast of 7 points.", "The absorption of a small sphere of it in water has no strong, clear peak between 0.5 and 5 eV, but rises to 36 μm² per μm³ by 5 eV. The sphere's plasmon needs ε₁ near −3.5 and a small ε₂.", "From 1.63 eV to 3.26 eV, ε₁ is negative for one polarisation and positive for another, and that is the widest of several such stretches. But to count as hyperbolic it has to be larger in size than ε₂ in both, and no such range is 0.05 eV wide. Within that stretch it comes nearest at 2.81 eV, where ε is −3.2 + 18i along a, 3.1 + 21i along b and 3.4 + 20i along c."]}, "run_times": {"this_property": ["r²SCAN single point with independent-particle optics (8 atoms, 480 k-points, 240-point k-mesh for the optics, 134 bands, k·p interpolation between the k-points): 2.2 min on 4 vCPUs (AMD EPYC)."]}}